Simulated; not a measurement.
{"formula": "Ra2SbI", "space_group": "R-3m", "property": "relaxed structure and formation energy", "method": {"name": "r²SCAN+rVV10", "program": "dft", "known_error": "On compounds with a large volume per atom in our tests, it missed measured formation enthalpies by 0.06 eV per atom and volumes by 1.7% on average."}, "notes": ["A learned potential took the relaxation's first steps, and DFT finished it. No distortion of lower symmetry was looked for, except any that an order of spins or orbitals brings, so the crystal may be unstable against one.", "The values with spin–orbit coupling rest on a further run, with no atom moved. All the others leave it out.", "The hull is built from a list of measured and predicted phases of these elements, in the same method. Most of those were relaxed by a learned potential and then loosely by DFT, which in a few left the potential's cell as it was.", "The formation energy is relative to bcc Ra, rhombohedral Sb and solid I₂.", "Our list of phases has no other structure of this formula, so none was compared.", "Nearly all the compounds of Ra from which the hull is built are copies of like elements' compounds, so a missing competing phase is likelier than usual.", "Radium has no stable isotope, so this crystal is radioactive.", "The gap in r²SCAN+rVV10 is typically 20 to 30% too narrow, by our tests.", "With spin–orbit coupling a gap in r²SCAN+rVV10 is usually too narrow, so it needn't be nearer the real one than the gap without."], "values": {"formation_energy_eV_per_atom": -1.556, "energy_above_hull_meV_per_atom": 0, "cohesive_energy_eV_per_atom": 3.45, "band_gap_eV": 1.31, "gap_is_direct": true, "least_direct_gap_eV": 1.31, "density_g_per_cm3": 5.91, "volume_Å3_per_atom": 49.25, "magnetic_order": "none", "formation_energy_with_spin_orbit_eV_per_atom": -1.551, "band_gap_with_spin_orbit_eV": 1.17, "least_direct_gap_with_spin_orbit_eV": 1.19, "dimensions_of_bonding": 3, "is_polar": false, "nearest_neighbours_Å": {"Ra–Sb": 3.52, "Ra–I": 3.82}, "neighbours": {"Ra": "3 Sb at 3.52 Å and 3 I at 3.82 Å", "Sb": "6 Ra at 3.52 Å [octahedron, angles 85 to 95°]", "I": "6 Ra at 3.82 Å [IRa₆ octahedron, angles 86 to 94°]"}, "lowest_mixture_of_other_formulas": [{"formula": "Ra8Sb5I", "space_group": "I-4", "share_of_atoms": 0.7, "formation_energy_eV_per_atom": -1.311, "structure_is_by_analogy": true}, {"formula": "RaI2", "space_group": "Pnma", "share_of_atoms": 0.3, "formation_energy_eV_per_atom": -2.064, "structure_is_by_analogy": true}], "energy_above_that_mixture_meV_per_atom": -19}, "structure": {"cell": {"a": 5.201, "c": 25.227}, "sites": [["Ra", "6c", 0, 0, 0.2604], ["Sb", "3a", 0, 0, 0], ["I", "3b", 0, 0, 0.5]], "relaxed_in": "r²SCAN+rVV10", "before_relaxation": {"source": "a guess, made by putting other elements into another crystal's structure, with its cell estimated from like compounds, by learned potentials and a fit to DFT's volumes", "space_group": "R-3m", "cell": {"a": 5.24, "c": 25.648}, "sites": [["Ra", "6c", 0, 0, 0.2616], ["Sb", "3a", 0, 0, 0], ["I", "3b", 0, 0, 0.5]]}}, "notes_on_the_results": {"notes": ["Through its 3 I, Ra shares edges with 3 Ra, and corners with 9 Ra (Ra–I–Ra 86 to 180°). That count leaves out Sb.", "The relaxed crystal is itself among the listed phases, one built by analogy with a form of Ba₂SbI.", "No moments survive from a start with parallel spins.", "The band gap is direct, at the zone-boundary point k = (0, 0.5, 1). Here k is in the reciprocal axes of the conventional cell."]}, "run_times": {"relaxation_and_ground_state": ["The learned potential PET-MAD, first guess at the structure, which DFT may not use (4 atoms): 11 s on 4 vCPUs (Intel Xeon).", "r²SCAN+rVV10 single point, 2 runs (4 atoms): 19 s (32 k-points) and 36 s (49 k-points, spin-polarised) on 4 vCPUs (Intel Xeon).", "r²SCAN+rVV10 relaxation, 2 runs (4 atoms): 89 s (196 k-points, 5 steps) and 2.3 min (49 k-points, 10 steps) on 4 vCPUs (Intel Xeon).", "r²SCAN+rVV10 single point with band energies, 2 runs (4 atoms, 49 k-points): 17 s (bands at 8 k-points) and 20 s (bands at 36 k-points) on 4 vCPUs (Intel Xeon).", "r²SCAN+rVV10+SOC single point with band energies (4 atoms, 32 k-points, bands at 7 k-points): 77 s on 4 vCPUs (Intel Xeon).", "r²SCAN+rVV10+SOC single point with band energies (4 atoms, 32 k-points, with a search for the band edges over many further k-points): 84 s on 16 vCPUs (Intel Xeon).", "Together these used 49 vCPU-minutes."]}}